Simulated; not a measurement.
{"formula": "Zn4Se3S", "space_group": "P-43m", "property": "point defect", "of": {"defect": "interstitial Se"}, "method": {"name": "r²SCAN supercell at one k-point, searched from several starting structures in PBEsol, corrected for its size, and set against HSE06's band edges, with the energies of the states that are stable or nearly so from a larger supercell of 96 atoms", "program": "VASP 6.6.1, with our DFT code for the band edges and the permittivity, and pydefect 0.10.1 for the correction", "known_error": "This sort of defect wasn't checked systematically, but donors' levels deeper than 0.1 eV were 0.4 eV from measured ones on average, and anion vacancies' 0.6 eV; formation energies were 0.5 eV off for Schottky and Frenkel pairs, nearly all in halides, and a like calculation of neutral oxygen vacancies was 0.8 eV off; those tests had no larger supercell."}, "notes": ["The remaining notes are on the crystal's structure and ground state.", "The gap in r²SCAN is typically 20 to 30% too narrow, by our tests."], "caution": "Some of these results are doubtful; see the notes after them.", "structure": {"cell": {"a": 5.597}, "sites": [["Zn", "4e", 0.2436, 0.2436, 0.2436], ["Se", "3c", 0, 0.5, 0.5], ["S", "1a", 0, 0, 0]], "relaxed_in": "r²SCAN", "starting_structure": "an ordered model of a disordered alloy, made by putting other elements into a structure from the Materials Project or the Crystallography Open Database and relaxing it with the learned potential PET-OMat"}, "values": {"host_band_gap_eV": 2.58, "stable_charges": [2, 1, 0], "transition_levels": [{"charges": "+2/+1", "above_valence_band_eV": 0.06, "below_conduction_band_eV": 2.52}, {"charges": "+1/0", "above_valence_band_eV": 0.57, "below_conduction_band_eV": 2.01}], "formation_energy_with_fermi_level_at_valence_band_top_eV": {"+2": 1.79, "+1": 1.85, "0": 2.43, "-1": 5.37, "-2": 8.23}, "formation_energy_with_fermi_level_in_mid_gap_eV": 2.43, "growth_for_these_energies": {"favours_the_defect": "most", "chemical_potentials_from_elements_at_0_K_eV": {"Se": 0.0}, "in_equilibrium_with": ["the phases into which the crystal would decompose, in its place", "elemental Se"]}, "opposite_growth": {"chemical_potentials_from_elements_at_0_K_eV": {"Se": -1.7}, "in_equilibrium_with": ["the phases into which the crystal would decompose, in its place", "elemental Zn", "solid ZnS from the Materials Project"], "adds_to_formation_energy_eV": 1.7}, "unpaired_electrons": {"+2": 0, "+1": 1, "0": 0}, "capture_of_a_carrier": {"charge_before": 1, "captures": "electron", "zero_phonon_line_eV": 2.01, "relaxation_energy_eV": 0.32, "mean_phonon_energy_meV": 27, "huang_rhys_factor": 11.7, "classical_barrier_to_nonradiative_capture_eV": 2.23, "emission_peak_if_radiative_eV": 1.69, "emission_width_at_300_K_eV": 0.32}}, "ground_state": {"method": "r²SCAN", "program": "our DFT code", "energy_above_hull_meV_per_atom": 7, "magnetic_order": "none"}, "notes_on_the_results": {"notes": ["Charges from +4 to −2 were calculated, in a supercell of 48 atoms whose images lie 9.7 Å apart. There, at one mean-value k-point, away from Γ, VASP relaxed 46 defect structures with PBEsol, and then, with r²SCAN, the best at each charge that the defect held. A relaxation stops, often at its first step in the second functional, once it is predicted to gain under 4 meV more in the first or 8 meV in the second, and that gain is counted. One that runs out of steps may have up to 50 meV left. The size correction (after Kumagai and Oba) uses a static permittivity of 9.3.", "Aligned by the mean electrostatic potential, HSE06's valence-band top lies 0.36 eV below r²SCAN's, and its conduction-band bottom 0.21 eV above r²SCAN's, whose gap is 2.01 eV with the supercell's settings. Unless it is said below, a deep level stays put while those edges move, so its depth changes by that edge's shift.", "With r²SCAN, VASP also relaxed the states that are stable or nearly so in a larger supercell, of 96 atoms whose images lie 13.7 Å apart, and corrected them likewise. That changed their energies by +0.01 eV at +2, −0.04 eV at +1 and 0.00 eV at 0. The results include those changes, while the structures, the relaxation that follows a capture and any other state's energy are the first cell's. Counting from the valence-band top, the first cell alone gave (+2/+1) at 0.11 eV; (+1/0) at 0.54 eV.", "No negative state was found to be stable in the gap (though the crossing (0/−1) lies only 0.36 eV inside the conduction band).", "At a charge of 0, it has 1 S at 2.19 Å and 2 Zn at 2.38 to 2.46 Å, and one S atom has moved 1.2 Å away from it. At a charge of +1, with one unpaired electron and 65% of the atoms' spin on one Se and one S, it has 1 S at 2.13 Å and 2 Zn at 2.44 to 2.58 Å, and one S atom has moved 1.2 Å away from it. At a charge of +2, it has 2 Se at 2.39 Å and 1 Zn at 2.39 Å, and one Zn atom has moved 1.2 Å away from it.", "At a charge of −2 it or the atoms near it can rearrange, but the best such structure that was found misses being stable by 0.64 eV where it comes nearest: it has 3 Zn at 2.31 to 2.41 Å, and one S atom has moved 1.4 Å away from it.", "These energies put the crystal 7 meV per atom above its competing phases of other formulas, which is within the functional's error, so it is taken as level with them, which narrows the chemical potentials' range or fixes them.", "At a charge of +1 the defect can capture an electron from the conduction-band bottom, which frees 2.01 eV. The atoms then move, by 3.1 amu^½ Å in mass-weighted distance, and give 0.32 eV to phonons, so the emission peaks at 1.69 eV. Of that relaxation, 0.10 eV is the correction for the cell's size, mostly for the ions' polarisation beyond it. The motion and its forces are only those within the cell. By the forces that set off that motion, the phonons' mean energy is 27 meV, and so the Huang–Rhys factor is 12. That makes the band 0.22 eV wide at half its height in the cold, and 0.32 eV at 300 K. The two states' parabolas cross 2.2 eV up, which is the classical barrier to capture without light. Any error in HSE06's gap passes into these energies. Stiff modes rule the phonons' mean energy, so the Huang–Rhys factor is a lower bound. In our tests in GaN, this method's emission peaks were 0.15 to 0.9 eV too low.", "That near the valence-band top, and at so high a charge, (+2/+1) may not lie in the gap at all, given the error of the correction for the cell's size.", "With the Fermi level at the valence-band top, the formation energy is 3.43 eV at a charge of +4 and 2.92 eV at +3. By these runs those charges are never stable, and in a larger cell the defect may not keep them.", "The level (+2/+1) lies inside r²SCAN's own valence band, and would leave the gap if it moved with that edge to HSE06's. Each charge's spin was chosen in PBEsol, at a k-point that splits degenerate levels, so a higher one may be the true one. Only its likeliest places were calculated, so a lower one may have been missed. Only the nearest neighbours are listed, so longer bonds may be left out. HSE06 often makes so wide a gap too narrow, by a few tenths of an eV or, in the widest, by over 2 eV, so levels may lie further from one edge or both than is given, and one just inside the true gap may be missed. The edges' error also passes into the formation energies of charged states, and of those with a shallow or localised carrier."]}, "run_times": {"this_property": ["Our DFT code, r²SCAN single point (8 atoms, 54 k-points): 5 s on 4 vCPUs (AMD EPYC).", "Our DFT code, HSE06 single point (8 atoms, 54 k-points): 9 s on 16 vCPUs (AMD EPYC).", "Our DFT code, r²SCAN single point with band energies (8 atoms, 108 k-points, bands at 4 k-points): 7 s on 4 vCPUs (AMD EPYC).", "Our DFT code, r²SCAN DFPT Γ-point phonons, permittivity and Born charges with their ground state (8 atoms, 5×5×5 k-mesh, 5×5×5 k-mesh for the density and further k-points of its own for the field's response): 20 s on 16 vCPUs (AMD EPYC).", "pydefect, finite-size charge corrections, 44 runs: 2 to 4 s each on 4 vCPUs, summing to 94 s.", "Its runs, timed or not, include those on the perfect crystal, and any on an element, but not those behind its hull of competing phases."]}}